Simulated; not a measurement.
{"formula": "ZnSiAs2", "space_group": "I-42d", "property": "core-level shift in X-ray photoemission", "of": {"line": "Zn 2p", "reference": "zinc, in space group 194"}, "method": {"name": "r²SCAN without spin–orbit coupling, with a core electron taken out of one atom in a supercell of 64 atoms, and the valence electrons relaxed (ΔSCF). Our own script subtracts the reference crystal's result", "program": "VASP 6.6.1, with our DFT code and pydefect 0.10.1 for a charged supercell's images", "known_error": "In our tests on 31 lines of mostly covalent crystals with a gap and no oxygen or halogen, it missed the measured shifts by 0.3 eV on average, usually too high, and by about 0.9 in diamond, AlN and ZnS, while in ionic oxides most shifts were about 1 eV too high."}, "notes": ["The hole leaves the supercell charged. The screening part includes a correction of +0.17 eV for its periodic images, with the electrons' permittivity of 10.9 to 11.1 that our DFT code gives in r²SCAN.", "Counted from the valence band's top, as the known error's measurements of such crystals are too, a shift tells as much of that top as of the atom's charge. Counted from the Fermi level, as most spectra are, the line would lie higher by up to that top's real distance from the conduction band. The top is r²SCAN's, whose error differs between kinds of state, so a small shift between two crystals with unlike tops may be the functional's.", "A positive shift is a higher binding energy than the reference's. The initial-state part is from the level's depth in the ground state, and the screening part is positive where the hole is screened less well than in the reference. Satellites, vibrations and surfaces are left out.", "The level's depth is from the crystal's own cell, and the screening part from two runs of the supercell with the same settings, with the hole and without. There the hole's atom is a species of its own, and the others may have softer PAW files.", "The reference was calculated at its measured structure.", "The remaining notes are on the crystal's structure and ground state.", "The gap in r²SCAN is typically 20 to 30% too narrow, by our tests."], "values": {"binding_energy_from_the_valence_band_top_eV": 1021.47, "binding_energy_shift_eV": -0.33, "initial_state_part_eV": -0.96, "screening_part_eV": 0.62, "counted_from": "the valence band's top", "reference_counted_from": "the Fermi level"}, "structure": {"cell": {"a": 5.606, "c": 10.926}, "sites": [["Zn", "4a", 0, 0, 0], ["Si", "4b", 0, 0, 0.5], ["As", "8d", 0.2628, 0.25, 0.125]], "relaxed_in": "r²SCAN", "starting_structure": "a calculated one from the Materials Project"}, "ground_state": {"method": "r²SCAN", "program": "our DFT code", "energy_above_hull_meV_per_atom": 0, "magnetic_order": "none"}, "run_times": {"this_property": ["Our DFT code, r²SCAN DFPT permittivity and Born charges with their ground state (8 atoms, 5×5×5 k-mesh, 8×8×8 k-mesh for the density and further k-points of its own for the field's response): 33 s on 16 vCPUs (AMD EPYC).", "pydefect, image-charge correction: 2 s on 4 vCPUs (AMD EPYC).", "Its runs, timed or not, include those on its reference."]}}